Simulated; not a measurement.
{"formula": "Tl6SeO12", "space_group": "R-3", "property": "plasma frequency and Fermi velocity", "method": {"name": "r²SCAN", "program": "The DFT code and BoltzTraP2 26.3.1", "known_error": "In our tests on 28 metals, its plasma frequencies missed the measured ones by 13% in the median and were mostly too high, most of all in the magnets Fe and FeSn, at 1.7 and 2.6 times the measured."}, "notes": ["The remaining notes are on the crystal's structure and ground state.", "The ground state's two gaps alone don't show whether spin–orbit coupling has inverted the bands."], "caution": "Some of these results are doubtful; see the notes after them.", "values": {"plasma_frequency_eV": null, "rms_fermi_velocity_1e5_m_per_s": null, "resistivity_times_mean_free_path_1e-16_ohm_m2": null}, "structure": {"cell": {"a": 9.577, "c": 9.526}, "sites": [["Tl", "18f", 0.0492, 0.262, 0.6532], ["Se", "3a", 0, 0, 0], ["O", "18f", 0.0243, 0.2268, 0.4012], ["O", "18f", 0.0446, 0.1763, 0.893]], "relaxed_in": "r²SCAN", "starting_structure": "a calculated one from the Alexandria database"}, "ground_state": {"method": "r²SCAN", "program": "dft", "energy_above_hull_meV_per_atom": 13, "magnetic_order": "none"}, "notes_on_the_results": {"notes": ["BoltzTraP2 interpolated the bands from 426 irreducible k-points. The sums over the Fermi surface are at 300 K, without spin–orbit coupling. The plasma frequency is Drude's, unscreened. All electrons are taken to have one mean free path λ, which isn't calculated. Correlations that make electrons heavier are left out. The figures below failed a check, so they are only a guide, and aren't given as values.", "The plasma frequency is 0.33 eV in all directions. The root-mean-square velocity is 2.16 × 10⁵ m/s. On their own k-mesh, these sums have 0.012 states per eV and atom at the Fermi level.", "The resistivity times λ is 1600 × 10⁻¹⁶ Ω m² in all directions. A product of over 999 isn't given as a value, since it is only rough, and the k-mesh's noise can make it far too low.", "With under 0.02 states per eV and atom at the Fermi level the sums are unsure, since the k-meshes may miss or misjudge such small pockets of carriers. The valence and conduction bands overlap by next to nothing, if at all, so the number of carriers depends strongly on the temperature.", "The remaining notes are on the crystal's structure and ground state.", "The ground state's bands, in r²SCAN, touch or overlap only slightly, and that functional can close a real gap."]}, "run_times": {"this_property": ["r²SCAN single point with band energies, 5 runs (19 atoms, 160 k-points): from 14 s (bands at 56 k-points) to 30 s (bands at 320 k-points) on 16 vCPUs, summing to 1.9 min.", "BoltzTraP2, band interpolation and Boltzmann transport, 3 runs (19 atoms, 5 bands): from 4 s (56 irreducible k-points) to 5 s (426 irreducible k-points) on 4 vCPUs (Intel Xeon), summing to 14 s.", "Together these used 32 vCPU-minutes."]}}